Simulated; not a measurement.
{"formula": "CsI3", "space_group": "Pnma", "property": "phonon spectrum", "method": {"name": "harmonic phonons by finite displacements in r²SCAN+rVV10", "program": "The DFT code for the forces and phonopy 4.13 for the interpolation, with our own scripts for the force constants and sums", "known_error": "In our tests of r²SCAN on insulators without moments, the highest optical frequency at Γ, without any longitudinal shift, was typically 1.3% from the measured one (91 crystals) and the entropy at 298 K 1.2% (62), with nine in ten within about 6 and 4%, but one soft polar mode was 30% too low."}, "notes": ["The force constants are from frozen waves at 8 distinct wavevectors, on a superlattice that is at least 13 Å across.", "The LO–TO splitting is from Born charges and ε∞ found by perturbation theory with r²SCAN.", "The optical frequencies at Γ are without the shift of the longitudinal modes.", "The sums over the modes are given whether or not the crystal survives to each temperature, and leave out anharmonicity and thermal expansion.", "An instability between the calculated wavevectors could be missed, as could a weak one to a uniform strain.", "The Debye temperature is that of a Debye spectrum with the same mean frequency, and can lie far from the usual one, which rests on the sound waves.", "The dispersion's lines are in the reciprocal axes of the conventional cell, and run from Γ up to the wave that doubles the primitive cell. A point with * is interpolated, which is least sure for the lowest branches, and can make a real mode imaginary. At ζ = 0 the longitudinal modes have their shift for that direction.", "Wavevectors q are in the reciprocal axes of the conventional cell.", "The values leave out spin–orbit coupling.", "The remaining notes are on the crystal's structure and ground state.", "The gap of a halide in r²SCAN+rVV10 is typically 25 to 35% too narrow, by our tests.", "With spin–orbit coupling a gap in r²SCAN+rVV10 is usually too narrow, so it needn't be nearer the real one than the gap without."], "structure": {"cell": {"a": 10.94, "b": 6.756, "c": 10.054}, "sites": [["Cs", "4c", 0.1724, 0.25, 0.0316], ["I", "4c", 0.1246, 0.25, 0.5486], ["I", "4c", 0.3368, 0.25, 0.3562], ["I", "4c", 0.4274, 0.25, 0.7613]], "relaxed_in": "r²SCAN+rVV10", "starting_structure": "a measured one from the Crystallography Open Database"}, "values": {"has_imaginary_modes": false, "highest_frequency_cm-1": 163, "optical_frequencies_at_gamma_cm-1": [22, 24, 26, 27, 28, 32, 34, 34, 36, 38, 38, 40, 41, 42, 48, 51, 53, 53, 56, 56, 58, 62, 62, 64, 64, 69, 71, 72, 72, 73, 74, 75, 76, 80, 82, 85, 86, 103, 107, 107, 107, 139, 145, 149, 151], "highest_longitudinal_frequency_at_gamma_cm-1": 163, "frequencies_at_zone_boundary_cm-1": {"q = (1/2, 0, 1/2)": [14, 14, 20, 20, 20, 20, 22, 22, 31, 31, 36, 36, 36, 36, 41, 41, 42, 42, 49, 49, 55, 55, 60, 60, 70, 70, 70, 70, 70, 70, 72, 72, 75, 75, 75, 75, 80, 80, 82, 82, 106, 106, 109, 109, 144, 144, 154, 154], "q = (0, 0, 1/2)": [14, 14, 19, 19, 21, 21, 26, 26, 33, 33, 36, 36, 40, 40, 41, 41, 43, 43, 45, 45, 52, 52, 57, 57, 68, 68, 70, 70, 71, 71, 73, 73, 74, 74, 76, 76, 81, 81, 83, 83, 105, 105, 110, 110, 144, 144, 155, 155], "q = (1/2, 0, 0)": [15, 15, 18, 18, 24, 24, 30, 30, 32, 32, 37, 37, 39, 39, 39, 39, 40, 40, 44, 44, 55, 55, 59, 59, 67, 67, 70, 70, 70, 70, 72, 72, 74, 74, 75, 75, 80, 80, 84, 84, 105, 105, 110, 110, 141, 141, 158, 158], "q = (0, 1/2, 1/2)": [20, 20, 22, 22, 30, 30, 31, 31, 34, 34, 35, 35, 39, 39, 42, 42, 46, 46, 51, 51, 52, 52, 57, 57, 63, 63, 64, 64, 65, 65, 72, 72, 76, 76, 76, 76, 82, 82, 84, 84, 105, 105, 109, 109, 145, 145, 147, 147], "q = (0, 1/2, 0)": [20, 20, 23, 23, 26, 26, 33, 33, 34, 34, 34, 34, 39, 39, 44, 44, 50, 50, 52, 52, 54, 54, 55, 55, 61, 61, 63, 63, 66, 66, 67, 67, 74, 74, 74, 74, 84, 84, 85, 85, 105, 105, 108, 108, 144, 144, 146, 146], "q = (1/2, 1/2, 1/2)": [20, 20, 20, 20, 28, 28, 28, 28, 35, 35, 35, 35, 41, 41, 41, 41, 49, 49, 49, 49, 56, 56, 56, 56, 63, 63, 63, 63, 71, 71, 71, 71, 75, 75, 75, 75, 82, 82, 82, 82, 107, 107, 107, 107, 146, 146, 146, 146], "q = (1/2, 1/2, 0)": [22, 22, 22, 22, 32, 32, 32, 32, 33, 33, 33, 33, 40, 40, 40, 40, 48, 48, 48, 48, 55, 55, 55, 55, 62, 62, 62, 62, 70, 70, 70, 70, 74, 74, 74, 74, 84, 84, 84, 84, 108, 108, 108, 108, 146, 146, 146, 146]}, "dispersion_cm-1": {"(ζ, 0, 0)": {"ζ = 0": [0, 0, 0, 22, 24, 26, 27, 28, 32, 33, 34, 36, 38, 38, 40, 41, 42, 50, 51, 53, 56, 56, 57, 60, 62, 62, 64, 65, 69, 71, 72, 73, 73, 74, 75, 76, 82, 82, 85, 86, 103, 107, 107, 111, 139, 145, 149, 163], "ζ = 1/4*": [8, 9, 15, 21, 23, 25, 27, 30, 30, 34, 36, 37, 37, 38, 39, 39, 41, 46, 46, 49, 55, 56, 58, 59, 65, 66, 67, 68, 70, 71, 71, 72, 74, 75, 75, 76, 81, 81, 85, 85, 104, 106, 109, 110, 140, 143, 153, 162], "ζ = 1/2": [15, 15, 18, 18, 24, 24, 30, 30, 32, 32, 37, 37, 39, 39, 39, 39, 40, 40, 44, 44, 55, 55, 59, 59, 67, 67, 70, 70, 70, 70, 72, 72, 74, 74, 75, 75, 80, 80, 84, 84, 105, 105, 110, 110, 141, 141, 158, 158]}, "(0, ζ, 0)": {"ζ = 0": [0, 0, 0, 22, 24, 26, 27, 28, 32, 33, 34, 36, 38, 38, 40, 41, 44, 48, 51, 53, 53, 56, 56, 57, 62, 62, 64, 64, 71, 72, 73, 73, 74, 74, 76, 80, 81, 82, 85, 86, 103, 107, 107, 107, 139, 145, 149, 151], "ζ = 1/4*": [11, 12, 23, 24, 26, 27, 31, 31, 32, 33, 34, 35, 38, 38, 39, 40, 47, 50, 51, 52, 53, 55, 56, 57, 61, 62, 63, 65, 69, 69, 69, 73, 73, 74, 75, 77, 82, 83, 85, 86, 104, 106, 107, 108, 141, 145, 148, 149], "ζ = 1/2": [20, 20, 23, 23, 26, 26, 33, 33, 34, 34, 34, 34, 39, 39, 44, 44, 50, 50, 52, 52, 54, 54, 55, 55, 61, 61, 63, 63, 66, 66, 67, 67, 74, 74, 74, 74, 84, 84, 85, 85, 105, 105, 108, 108, 144, 144, 146, 146]}, "(0, 0, ζ)": {"ζ = 0": [0, 0, 0, 22, 24, 26, 27, 28, 32, 33, 34, 36, 38, 38, 40, 41, 42, 48, 53, 53, 55, 56, 56, 57, 62, 63, 64, 64, 69, 71, 72, 73, 73, 74, 75, 76, 80, 82, 85, 88, 103, 107, 107, 112, 139, 149, 151, 157], "ζ = 1/4*": [7, 10, 15, 20, 25, 25, 25, 26, 29, 34, 36, 37, 38, 39, 39, 41, 42, 45, 50, 51, 52, 53, 56, 57, 65, 66, 67, 69, 70, 71, 72, 73, 73, 74, 75, 76, 80, 82, 85, 86, 104, 106, 108, 111, 141, 147, 152, 157], "ζ = 1/2": [14, 14, 19, 19, 21, 21, 26, 26, 33, 33, 36, 36, 40, 40, 41, 41, 43, 43, 45, 45, 52, 52, 57, 57, 68, 68, 70, 70, 71, 71, 73, 73, 74, 74, 76, 76, 81, 81, 83, 83, 105, 105, 110, 110, 144, 144, 155, 155]}}, "density_of_states": {"bin_width_cm-1": 10, "percent_of_modes": [1, 4, 10, 15, 10, 10, 11, 14, 8, 0, 8, 0, 0, 0, 6, 2, 0]}, "mean_frequency_cm-1": 64, "mean_frequency_by_element_cm-1": {"Cs": 53, "I": 68}, "debye_temperature_of_the_mean_frequency_K": 123, "widest_gap_cm-1": 27, "branch_groups": [{"branches": 40, "range_cm-1": [0, 88], "kinetic_energy_percent": {"I": 70, "Cs": 30}}, {"branches": 4, "range_cm-1": [103, 112], "kinetic_energy_percent": {"I": 98}}, {"branches": 4, "range_cm-1": [139, 163], "kinetic_energy_percent": {"I": 99}}], "zero_point_energy_meV_per_atom": 11.9, "vibrational_free_energy_meV_per_atom": {"50 K": 8, "100 K": -5, "200 K": -47, "298 K": -102, "600 K": -314, "1000 K": -656}, "vibrational_entropy_J_per_K_mol_atoms": {"50 K": 17.3, "100 K": 31.9, "200 K": 48.4, "298 K": 58.2, "600 K": 75.5, "1000 K": 88.3}, "isochoric_heat_capacity_J_per_K_mol_atoms": {"50 K": 18.6, "100 K": 22.9, "200 K": 24.4, "298 K": 24.7, "600 K": 24.9, "1000 K": 24.9}, "isochoric_specific_heat_at_298_K_J_per_g_K": 0.192, "mean_on_site_force_constant_N_per_m": {"Cs": 25, "I": 45}, "rms_displacement_along_one_axis_at_298_K_Å": {"Cs": 0.216, "I": 0.205}, "rms_displacement_along_one_axis_at_0_K_Å": {"Cs": 0.055, "I": 0.053}, "rms_displacement_by_axis_at_298_K_Å": {"Cs": {"a": 0.218, "b": 0.195, "c": 0.234}, "I": {"a": 0.205, "b": 0.201, "c": 0.21}}}, "measured": ["The measured highest infrared-active phonon that isn't an LO mode is 149 cm⁻¹, by far-infrared spectroscopy (quoted by Fujisawa et al., Molecules, 2023).", "A measured frequency includes anharmonicity, which a harmonic one leaves out, and a mode that the measurement doesn't see can lie higher.", "Measured: highest zone-centre phonon 149 cm⁻¹ (far-IR spectroscopy).", "Measured: standard entropy 235.2 J/(mol K) (298.15 K, National Bureau of Standards evaluation of measurements).", "Measured: standard entropy 238 J/(mol K) (orthorhombic).", "Measured: standard entropy 238 J/(mol K), or 59.5 J/(K·mol of atoms) (orthorhombic)."], "ground_state": {"method": "r²SCAN+rVV10", "program": "dft", "energy_above_hull_meV_per_atom": 0, "magnetic_order": "none"}, "notes_on_the_results": {"notes": ["The zone's boundary is listed only where a wave doubles the cell. The softest mode there has 61% of its kinetic energy on I and 39% on Cs. Cs moves furthest."]}, "run_times": {"this_property": ["r²SCAN+rVV10 single point, 66 runs: from 17 s (16 atoms, 64 k-points) to 83 s (32 atoms, 32 k-points) on 16 vCPUs, summing to 55 min.", "r²SCAN DFPT permittivity and Born charges with their ground state (16 atoms, 24 k-points, further k-points of its own for the field's response): 26 s on 16 vCPUs (AMD EPYC).", "phonopy, phonon spectrum and thermal properties from given force constants (16 atoms): 2 s on 4 vCPUs (AMD EPYC).", "phonopy, phonon density of states from given force constants (16 atoms): 1 s on 4 vCPUs (AMD EPYC).", "phonopy, phonon dispersion from given force constants (16 atoms): 2 s on 4 vCPUs (AMD EPYC).", "Together these used 15 vCPU-hours."]}}